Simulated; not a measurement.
{"formula": "Sc2Ti4Si3N3", "space_group": "C2/c", "property": "orbital make-up of the electronic states", "method": {"name": "r²SCAN, with Löwdin's projections of the states", "program": "our DFT code", "known_error": "In our tests on 61 crystals, our DFT code and VASP agreed within 0.05 eV on a centre and 1 point on a share nine times in ten, but another choice of orbitals often changes a share by 10 to 60% of itself, and typically moves a centre by 0.1 eV, or by 0.3 for an early metal's d and 0.7 for a metal's p."}, "notes": ["Our DFT code projects the states on free atoms' orbitals, made orthogonal by Löwdin's method, and our own script averages over energy, so counts and shares are approximate.", "A shell's centre is the mean energy of the middle 80% of its filled states, over all its element's atoms, and its marks are the means around their 10% and 90% points. Its count includes its share of the bonds, so a formally empty shell has one too.", "What a shell has below the lowest energy that is counted, as in the 2s bands of N, O and F, is left out, so its count can be short.", "Energies are from the Fermi level, and states are counted down to −12 eV. A shell may have gaps between its marks, so its centre is a mean and needn't be a level. Weight in a distant band can pull a mark far out, and the centre too.", "Densities of states are of both spins, and are converged to about 5%, except beside narrow peaks and in dips. Those at the Fermi level are averaged over about 0.1 eV, so beside a steep edge they take in its tail.", "The rest of the states lies in shells that aren't named, such as most elements' outer s, or in no orbital, as between the atoms. Most metals' empty p shells aren't projected on, so their neighbours' counts and shares take in part of that weight.", "The d shell of Sc is wide enough to take in part of the neighbours' states, so its weight in the filled states and at the Fermi level can be too high."], "structure": {"cell": {"a": 9.176, "b": 5.296, "c": 13.265, "beta": 103.67}, "sites": [["Sc", "8f", 0.045, 0.0814, 0.8945], ["Ti", "8f", 0.1121, 0.4125, 0.0852], ["Ti", "8f", 0.223, 0.4188, 0.415], ["Si", "4e", 0, 0.485, 0.25], ["Si", "8f", 0.2152, 0.131, 0.251], ["N", "4c", 0.25, 0.25, 0], ["N", "8f", 0.0839, 0.2512, 0.4999]], "relaxed_in": "r²SCAN", "starting_structure": "a calculated one from the Open Quantum Materials Database"}, "values": {"filled_shells": {"Sc 3d": {"electrons_per_atom": 1.8, "centre_eV": -2.8, "lower_mark_eV": -6.2, "upper_mark_eV": -0.3}, "Ti 3d": {"electrons_per_atom": 2.8, "centre_eV": -2.91, "lower_mark_eV": -6.1, "upper_mark_eV": -0.4}, "Si 3p": {"electrons_per_atom": 3.0, "centre_eV": -3.81, "lower_mark_eV": -8.2, "upper_mark_eV": -1.6}, "N 2p": {"electrons_per_atom": 4.1, "centre_eV": -5.22, "lower_mark_eV": -6.3, "upper_mark_eV": -4.0}}, "states_at_the_fermi_level_per_eV_per_atom": 0.45, "mean_states_per_eV_per_atom_in_ranges_from_the_fermi_level": {"−1.5 to 0 eV": 0.38, "−0.3 to 0 eV": 0.45, "0 to 0.3 eV": 0.46, "0 to 1.5 eV": 0.58}, "shares_at_the_fermi_level_percent": {"Ti 3d": 58, "Sc 3d": 21, "Si 3p": 10, "N 2p": 3, "the rest": 8}, "states_at_the_fermi_level_per_eV_per_atom_of_its_element": {"Sc 3d": 0.57, "Ti 3d": 0.78, "Si 3p": 0.18, "N 2p": 0.052}}, "ground_state": {"method": "r²SCAN", "program": "our DFT code", "energy_above_hull_meV_per_atom": 111, "magnetic_order": "none"}, "notes_on_the_results": {"notes": ["Within 1.5 eV of the Fermi level the density of states, per eV and atom and averaged over about 0.1 eV, is highest (0.72) at the upper end of that range. Within 1.5 eV of the Fermi level it is lowest (0.19) at the lower end of that range."]}, "run_times": {"this_property": ["Our DFT code, r²SCAN single point with density of states (24 atoms, 8×8×8 k-mesh, 15×15×15 k-mesh for the density of states): 7.9 min on 16 vCPUs (Intel Xeon)."]}}